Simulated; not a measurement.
{"formula": "NbV2Mo", "space_group": "Pmma", "property": "plasma frequency and Fermi velocity", "method": {"name": "r²SCAN", "program": "The DFT code and BoltzTraP2 26.3.1", "known_error": "In our tests on 28 metals, its plasma frequencies missed the measured ones by 13% in the median and were mostly too high, most of all in the magnets Fe and FeSn, at 1.7 and 2.6 times the measured."}, "notes": ["BoltzTraP2 interpolated the bands from 736 irreducible k-points. The sums over the Fermi surface are at 300 K, without spin–orbit coupling. The plasma frequency is Drude's, unscreened. All electrons are taken to have one mean free path λ, which isn't calculated. Correlations that make electrons heavier are left out."], "structure": {"cell": {"a": 3.126, "b": 4.409, "c": 8.725}, "sites": [["Nb", "2e", 0.25, 0, 0.1389], ["V", "2e", 0.25, 0, 0.6075], ["V", "2f", 0.25, 0.5, 0.3851], ["Mo", "2f", 0.25, 0.5, 0.867]], "relaxed_in": "r²SCAN", "starting_structure": "a calculated one from the Alexandria database"}, "values": {"plasma_frequency_eV": 5.7, "rms_fermi_velocity_1e5_m_per_s": 4.27, "resistivity_times_mean_free_path_1e-16_ohm_m2": 7.05, "lowest_plasma_frequency_eV": 3.96, "highest_plasma_frequency_eV": 7.17, "resistivity_times_mean_free_path_along_best_axis_1e-16_ohm_m2": 4.65, "resistivity_times_mean_free_path_along_worst_axis_1e-16_ohm_m2": 13.3}, "ground_state": {"method": "r²SCAN", "program": "dft", "energy_above_hull_meV_per_atom": 70, "magnetic_order": "none"}, "notes_on_the_results": {"notes": ["The plasma frequency is 7.17 eV along a, 5.52 along b and 3.96 along c, with a root mean square of 5.70. On their own k-mesh, these sums have 1.02 states per eV and atom at the Fermi level.", "The resistivity times λ is 4.65 × 10⁻¹⁶ Ω m² along a, 7.37 along b and 13.3 along c, with a harmonic mean of 7.05."]}, "run_times": {"this_property": ["r²SCAN single point with band energies (8 atoms, 378 k-points, bands at 120 k-points): 20 s on 4 vCPUs (Intel Xeon).", "r²SCAN single point with band energies, 4 runs (8 atoms, 378 k-points): from 8 s (bands at 288 k-points) to 12 s (bands at 320 k-points) on 16 vCPUs (Intel Xeon), summing to 41 s.", "BoltzTraP2, band interpolation and Boltzmann transport, 3 runs (8 atoms, 9 bands): from 8 s (120 irreducible k-points) to 10 s (736 irreducible k-points) on 4 vCPUs (Intel Xeon), summing to 28 s.", "Together these used 14 vCPU-minutes."]}}